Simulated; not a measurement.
{"formula": "NaCo2As3O10", "space_group": "P-1", "property": "refractive index and optical absorption", "method": {"name": "r²SCAN+U by independent particles, moved to HSE06's gap, without excitons, local fields, phonons or spin–orbit coupling", "program": "dft", "known_error": "We have no test on magnets, and in our tests on 54 other crystals with direct gaps over 1.2 eV, it missed the refractive index measured below the gap by 3% on average."}, "notes": ["In a magnet one shift for all transitions is crude, and those within an ion's own shell, which colour many such crystals, are missing.", "The onsets share the error of HSE06's gap. In our tests on 44 magnetic insulators of 3d metals, HSE06 missed the measured gap, mostly an edge of absorption, by 0.7 eV on average, and was usually too wide.", "The remaining notes are on the crystal's structure and ground state.", "In our tests on oxides, the gap in r²SCAN with a U missed measured ones by 0.5 eV on average, and was about as often too wide as too narrow.", "r²SCAN+U can choose the wrong magnetic order, or give one to a crystal that really has none."], "structure": {"cell": {"a": 6.79, "b": 7.84, "c": 8.736, "alpha": 108.25, "beta": 108.26, "gamma": 100.17}, "sites": [["Na", "2i", 0.2452, 0.2019, 0.0514], ["Co", "2i", 0.0482, 0.851, 0.362], ["Co", "2i", 0.395, 0.67, 0.5616], ["As", "2i", 0.0415, 0.2435, 0.3294], ["As", "2i", 0.2653, 0.5729, 0.8792], ["As", "2i", 0.488, 0.1243, 0.7099], ["O", "2i", 0.0111, 0.0171, 0.2224], ["O", "2i", 0.0702, 0.698, 0.5224], ["O", "2i", 0.1024, 0.7189, 0.8599], ["O", "2i", 0.1251, 0.3768, 0.8761], ["O", "2i", 0.2297, 0.1006, 0.5863], ["O", "2i", 0.294, 0.384, 0.3922], ["O", "2i", 0.341, 0.7871, 0.3691], ["O", "2i", 0.4069, 0.5699, 0.7565], ["O", "2i", 0.4713, 0.7037, 0.0874], ["O", "2i", 0.4734, 0.0623, 0.2471]], "relaxed_in": "r²SCAN+U (U = 2.3 eV on Co)", "starting_structure": "a measured one from the Crystallography Open Database"}, "values": {"refractive_index_at_long_wavelengths": 1.8, "electronic_permittivity": 3.24, "refractive_index_at_589_nm": 1.83, "refractive_index_at_589_nm_by_polarisation": {"at 51° from c": 1.81, "at 38° from b": 1.83, "at 44° from c": 1.85}, "birefringence_at_long_wavelengths": 0.034, "birefringence_at_589_nm": 0.036, "abbe_number": 36, "onset_of_direct_absorption_at_1_per_μm_eV": 4.41, "onset_above_band_gap_eV": 0.9, "onset_of_direct_absorption_at_10_per_μm_eV": 5.33, "direct_absorption_at_589_nm_per_μm": 0, "efficiency_of_an_ideal_solar_cell_0.5_μm_thick_by_direct_absorption_percent": 0.1}, "ground_state": {"method": "r²SCAN+U", "program": "dft", "energy_above_hull_meV_per_atom": 3, "magnetic_order": "antiferromagnetic"}, "notes_on_the_results": {"notes": ["Every transition is moved up by 0.87 eV, which makes the least direct gap 3.51 eV, as in HSE06. That is also its band gap.", "The transition across r²SCAN+U's least direct gap is weak: its Kane energy 2|p|²/m is 0.03 eV, as a mean over polarisations. The first transition at that point whose mean Kane energy is 1 eV or more lies 1.73 eV higher.", "Direct absorption that is under 1 per μm, but can still matter in a thick piece, begins at the least direct gap of 3.51 eV.", "Some polarisation reaches 1 per μm at 4.31 eV, and at 4.50 eV all of them do, a spread of 0.20 eV. The first polarisation lies at 13° from a and the last at 22° from c, 85° apart.", "Up to 11 eV, the mean ε₂, smoothed by 0.1 eV, has peaks of 2.6 at 8.3 eV and 2.7 at 9.3 eV."]}, "run_times": {"this_property": ["HSE06 single point with band energies (64 atoms, 6 k-points, bands at 6 k-points, spin-polarised): 2.2 min on 32 vCPUs (AMD EPYC).", "r²SCAN+U single point with independent-particle optics (64 atoms, 60 k-points, 513 bands, k·p interpolation between the k-points, spin-polarised): 7.2 min on 16 vCPUs (AMD EPYC).", "r²SCAN+U single point with independent-particle optics (64 atoms, 60 k-points, 1 k-point for the optics, 136 empty bands, spin-polarised): 15 min on 16 vCPUs (AMD EPYC).", "Together these used 7.2 vCPU-hours."]}}